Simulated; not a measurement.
{"formula": "TmPO4", "space_group": "I4_1/amd", "property": "relaxed structure and ground state", "method": {"name": "rev-vdW-DF2", "program": "VASP 6.6.1", "in_general": "The crystal is relaxed with density functional theory in VASP, a plane-wave PAW code, using rev-vdW-DF2, a nonlocal van der Waals functional, with spin. DFT starts from a learned potential's guess (PET-MAD or PET-OMat) where that lies near the starting structure, and from the starting structure too where the guess goes far. A few collinear magnetic orders are tried wherever a moment survives, and the relaxation keeps the starting symmetry unless such an order lowers it. All this is at 0 K, for perfectly ordered crystals, without zero-point energy, spin–orbit coupling or a Hubbard U. VASP gives the energies, forces and stresses, and our own optimiser moves the atoms and the cell, with the stress corrected for the finite cutoff.", "caveats": ["Holding 4f in the core can leave false steps in formation energy against La and Lu, which keep it in the valence. We haven't measured them in rev-vdW-DF2. A frozen 4f shell overstates the lanthanides' contraction. In our r²SCAN tests against measured cells, insulators' volumes were typically 2% too large with Pr or Nd and 1 to 2% too small with Dy to Tm, against 0.5% too large with Y, La or Lu.", "Our PAW files hold the 4f electrons of Tm in the core, as those of a trivalent ion, so its 4f moments and levels are left out unless a method treats that shell by name."]}, "notes": ["Tm is calculated as trivalent, with its 4f electrons held in the core, so their moment and levels are left out.", "Holding 4f in the core can leave false steps in formation energy against La and Lu, which keep it in the valence. We haven't measured them in rev-vdW-DF2. A frozen 4f shell overstates the lanthanides' contraction. In our r²SCAN tests against measured cells, insulators' volumes were typically 2% too large with Pr or Nd and 1 to 2% too small with Dy to Tm, against 0.5% too large with Y, La or Lu."], "structure": {"origin_choice": 2, "cell": {"a": 6.824, "c": 5.982}, "sites": [["Tm", "4a", 0, 0.75, 0.125], ["P", "4b", 0, 0.25, 0.375], ["O", "16h", 0, 0.073, 0.2122]], "relaxed_in": "rev-vdW-DF2", "starting_structure": "a measured one from the Crystallography Open Database", "before_relaxation": {"space_group": "I4_1/amd", "origin_choice": 2, "cell": {"a": 6.829, "c": 5.98}, "sites": [["Tm", "4a", 0, 0.75, 0.125], ["P", "4b", 0, 0.25, 0.375], ["O", "16h", 0, 0.072, 0.213]]}}, "values": {"volume_Å3_per_atom": 11.61, "density_g_per_cm3": 6.29, "formation_energy_eV_per_atom": -3.196, "band_gap_eV": 6.03, "least_direct_gap_eV": 6.03, "magnetic_order_without_4f_moments": "none"}, "measured": ["Measured at an unlisted temperature: a = 6.829 Å and c = 5.980 Å (Ni et al., American Mineralogist 80, 21, 1995; COD 9001659). The relaxed volume is 0.1% smaller. In the measured cell, the relaxed fractional coordinates put every atom within 0.01 Å of its measured place."], "notes_on_the_results": {"notes": ["Relaxed TmPO₄: space group I4_1/amd, 12 atoms in the primitive cell, 11.61 Å³ per atom, 6.29 g/cm³", "Neighbours: Tm has 8 O (4 at 2.27 and 4 at 2.35 Å) [distorted TmO₈ triangular dodecahedron]. P has 4 O at 1.55 Å. O has 1 P at 1.55 Å and 2 Tm at 2.27 and 2.35 Å. The shortest Tm–Tm distance is 3.73 Å.", "Formation energy: −3.196 eV per atom, from hcp Tm (space group P6_3/mmc), black P (space group Cmce; measured enthalpies start from red P or else from white P, which lies higher) and O₂ molecules.", "Magnetism: no moments survive from a start with parallel spins. Tm's 4f moment is left out, since its 4f electrons are held in the core.", "Band gap (rev-vdW-DF2): 6.03 eV, direct, at Γ."]}, "run_times": {"this_calculation": ["VASP, rev-vdW-DF2 single point, 2 runs (12 atoms): 35 s (32 k-points, spin-polarised, light settings) and 46 s (144 k-points) on 16 vCPUs.", "The learned potential PET-OMat, finite-difference Hessian to precondition DFT's relaxation (12 atoms): 10 s on 4 vCPUs (Intel Xeon).", "VASP, rev-vdW-DF2 relaxation (12 atoms, 32 k-points, 3 steps): 54 s on 16 vCPUs (Intel Xeon).", "VASP, rev-vdW-DF2 single point with band energies (12 atoms, 4×4×4 k-mesh, bands at 53 k-points): 1.8 min on 16 vCPUs (Intel Xeon).", "Together these used 65 vCPU-minutes."]}}